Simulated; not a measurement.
{"formula": "YB12", "space_group": "Fm-3m", "property": "phonon spectrum", "method": {"name": "harmonic phonons by finite displacements in r²SCAN", "program": "The DFT code for the forces and phonopy 4.13 for the interpolation, with our own scripts for the force constants and sums", "known_error": "In our tests on crystals that r²SCAN makes metals without moments, the entropy at 298 K was typically 2% from the measured one and at worst 13% too low (13 crystals), the highest optical frequency at Γ, without any longitudinal shift, typically 4% and at worst 14% (14), and the zone's boundary wasn't tested."}, "notes": ["The force constants are from frozen waves at 6 distinct wavevectors, on a superlattice that is at least 14 Å across.", "The electrons are smeared by 0.15 eV, which weakens any anomaly that comes from the Fermi surface.", "The sums over the modes are given whether or not the crystal survives to each temperature, and leave out anharmonicity, thermal expansion and the electrons' part.", "The k-points can move a metal's low modes far: in our tests a denser mesh raised one by half in one metal, and made a large imaginary one real in another.", "An instability that the Fermi surface causes between the calculated wavevectors could be missed, as could a weak one to a uniform strain.", "The Debye temperature is that of a Debye spectrum with the same mean frequency, and can lie far from the usual one, which rests on the sound waves.", "The dispersion's lines are in the reciprocal axes of the conventional cell, and run from Γ up to the wave that doubles the primitive cell. A point with * is interpolated, which is least sure for the lowest branches, and can make a real mode imaginary."], "values": {"has_imaginary_modes": false, "highest_frequency_cm-1": 1048, "optical_frequencies_at_gamma_cm-1": [186, 186, 186, 252, 252, 252, 454, 454, 534, 534, 534, 587, 629, 629, 677, 677, 677, 684, 684, 684, 727, 727, 727, 764, 764, 764, 828, 828, 828, 956, 976, 976, 1008, 1048, 1048, 1048], "frequencies_at_zone_boundary_cm-1": {"L": [163, 178, 178, 203, 203, 305, 366, 366, 426, 426, 455, 459, 459, 459, 540, 540, 544, 604, 642, 642, 665, 689, 689, 699, 752, 752, 809, 829, 829, 849, 875, 875, 955, 958, 958, 982, 993, 993, 999], "X": [180, 180, 181, 266, 369, 369, 383, 383, 398, 399, 430, 430, 489, 505, 522, 522, 536, 552, 609, 622, 661, 661, 751, 756, 756, 765, 785, 826, 826, 844, 910, 910, 957, 963, 971, 990, 994, 994, 1003]}, "dispersion_cm-1": {"(ζ, 0, 0)": {"ζ = 0": [0, 0, 0, 186, 186, 186, 252, 252, 252, 454, 454, 534, 534, 534, 587, 629, 629, 677, 677, 677, 684, 684, 684, 727, 727, 727, 764, 764, 764, 828, 828, 828, 956, 976, 976, 1008, 1048, 1048, 1048], "ζ = 1/2": [148, 148, 172, 185, 274, 274, 303, 311, 311, 425, 484, 485, 486, 486, 562, 580, 582, 608, 608, 665, 667, 667, 740, 740, 744, 757, 779, 805, 811, 811, 863, 863, 958, 961, 966, 991, 1025, 1025, 1027], "ζ = 1": [180, 180, 181, 266, 369, 369, 383, 383, 398, 399, 430, 430, 489, 505, 522, 522, 536, 552, 609, 622, 661, 661, 751, 756, 756, 765, 785, 826, 826, 844, 910, 910, 957, 963, 971, 990, 994, 994, 1003]}, "(ζ, ζ, 0)": {"ζ = 0": [0, 0, 0, 186, 186, 186, 252, 252, 252, 454, 454, 534, 534, 534, 587, 629, 629, 677, 677, 677, 684, 684, 684, 727, 727, 727, 764, 764, 764, 828, 828, 828, 956, 976, 976, 1008, 1048, 1048, 1048], "ζ = 1/2": [168, 171, 172, 210, 279, 289, 332, 333, 396, 417, 453, 459, 475, 499, 541, 547, 560, 607, 648, 650, 660, 663, 668, 724, 749, 773, 794, 808, 840, 842, 875, 879, 952, 960, 967, 983, 996, 1010, 1012], "ζ = 1": [180, 180, 181, 266, 369, 369, 383, 383, 398, 399, 430, 430, 489, 505, 522, 522, 536, 552, 609, 622, 661, 661, 751, 756, 756, 765, 785, 826, 826, 844, 910, 910, 957, 963, 971, 990, 994, 994, 1003]}, "(ζ, ζ, ζ)": {"ζ = 0": [0, 0, 0, 186, 186, 186, 252, 252, 252, 454, 454, 534, 534, 534, 587, 629, 629, 677, 677, 677, 684, 684, 684, 727, 727, 727, 764, 764, 764, 828, 828, 828, 956, 976, 976, 1008, 1048, 1048, 1048], "ζ = 1/4*": [120, 120, 163, 223, 223, 239, 277, 277, 319, 442, 442, 516, 519, 519, 551, 557, 557, 665, 665, 675, 676, 687, 688, 688, 740, 740, 796, 810, 810, 835, 838, 838, 955, 964, 964, 990, 1029, 1029, 1029], "ζ = 1/2": [163, 178, 178, 203, 203, 305, 366, 366, 426, 426, 455, 459, 459, 459, 540, 540, 544, 604, 642, 642, 665, 689, 689, 699, 752, 752, 809, 829, 829, 849, 875, 875, 955, 958, 958, 982, 993, 993, 999]}}, "density_of_states": {"bin_width_cm-1": 100, "percent_of_modes": [0, 8, 6, 9, 11, 12, 13, 11, 12, 14, 4]}, "mean_frequency_cm-1": 625, "mean_frequency_by_element_cm-1": {"Y": 180, "B": 663}, "debye_temperature_of_the_mean_frequency_K": 1200, "widest_gap_cm-1": 42, "branch_groups": [{"branches": 32, "range_cm-1": [0, 910], "kinetic_energy_percent": {"B": 91}}, {"branches": 7, "range_cm-1": [952, 1048], "kinetic_energy_percent": {"B": 100}}], "zero_point_energy_meV_per_atom": 116.3, "vibrational_free_energy_meV_per_atom": {"50 K": 116, "100 K": 116, "200 K": 113, "298 K": 107, "600 K": 61, "1000 K": -47}, "vibrational_entropy_J_per_K_mol_atoms": {"50 K": 0.1, "100 K": 1.0, "200 K": 4.3, "298 K": 8.4, "600 K": 20.3, "1000 K": 31.5}, "isochoric_heat_capacity_J_per_K_mol_atoms": {"50 K": 0.5, "100 K": 2.5, "200 K": 7.8, "298 K": 12.8, "600 K": 20.4, "1000 K": 23.1}, "isochoric_specific_heat_at_298_K_J_per_g_K": 0.76, "mean_on_site_force_constant_N_per_m": {"Y": 180, "B": 315}, "rms_displacement_along_one_axis_at_298_K_Å": {"Y": 0.054, "B": 0.063}, "rms_displacement_along_one_axis_at_0_K_Å": {"Y": 0.033, "B": 0.053}}, "measured": ["Measured: Debye temperature 1040 K (cubic, approximate).", "Measured: Debye temperature 1040 K."], "structure": {"cell": {"a": 7.49}, "sites": [["Y", "4a", 0, 0, 0], ["B", "48i", 0.5, 0.1689, 0.1689]], "relaxed_in": "r²SCAN", "starting_structure": "a measured one from the Crystallography Open Database"}, "ground_state": {"method": "r²SCAN", "program": "dft", "energy_above_hull_meV_per_atom": 0, "magnetic_order": "none"}, "notes_on_the_results": {"notes": ["The zone's boundary is listed only where a wave doubles the cell. The softest mode there has 100% of its kinetic energy on Y, and moves the atoms mostly along the wavevector. Y moves furthest."]}, "run_times": {"this_property": ["r²SCAN single point (13 atoms, 8×8×8 k-mesh): 6 s on 4 vCPUs (Intel Xeon).", "r²SCAN single point, 25 runs: from 6 s (13 atoms, 8×8×8 k-mesh) to 72 s (52 atoms, 128 k-points) on 16 vCPUs, summing to 9.7 min.", "phonopy, phonon spectrum and thermal properties from given force constants (13 atoms): 2 s on 4 vCPUs (Intel Xeon).", "phonopy, phonon density of states from given force constants (13 atoms): 2 s on 4 vCPUs (Intel Xeon).", "phonopy, phonon dispersion from given force constants (13 atoms): 2 s on 4 vCPUs (Intel Xeon).", "Together these used 2.6 vCPU-hours."]}}